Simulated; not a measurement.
{"material": "amorphous Si₆₁B₃₀Zr₉ oxide", "nominal_atomic_percent": {"B": 10.53, "O": 64.91, "Si": 21.4, "Zr": 3.16}, "how_its_cells_were_made": "The learned potential PET-MAD-S 1.6 cooled 6 melts of about 99 atoms (starting temperature 3900 to 4500 K) at 110 to 120 K/ps, with its pressure corrected to DFT's, to 45% of their starting temperature, and then to 300 K in a few ps. VASP, in r²SCAN+rVV10 without spin, then relaxed each glass's atoms and volume at 0 K. Springs kept the hot anions from pairing. So fast a quench leaves more disorder than a real glass has, and the composition may really crystallise or unmix.", "cells": 6, "density": {"method": "The volume that VASP's r²SCAN+rVV10 gave after the learned potential's quench.", "known_error": "It was 4% from the measured density (root mean square) in 45 oxide glasses and dense films.", "g_per_cm3": 2.35}, "thermal_conductivity": {"method": "Calculated by the harmonic theory of Allen and Feldman, in r²SCAN+rVV10 without spin, by our plane-wave PAW DFT code. That relaxed each cell's atoms again at its volume, to 0.003 eV/Å, and found its force constants by perturbation theory, at 500 eV and Γ. They were interpolated to 4×4×4 wavevectors, with the long-ranged forces of the Born charges. A mode's diffusivity sums its couplings to the others by the heat flux, and we gave that sum's delta function a Gaussian's standard deviation of 1.6 to 1.7 meV, which is four spacings of the lower half of the modes. The modes have Bose–Einstein statistics, and the structure is frozen at every temperature. Anharmonicity, the long free paths of sound waves, any electrons' heat and a film's interfaces are left out.", "known_error": "It usually reads low, and it failed its check on films. For about 55 bulk oxide glasses at room temperature, it gave a median 0.8 of the measured value, and 0.65 to 1.1 for eight in ten. About a quarter of those were measured as diffusivities, which we multiplied by our own heat capacities. For 19 oxide and nitride films the median was 0.8 too, but that range was 0.5 to 1.6, and it predicted the changes between one laboratory's films no better than assuming none. In–Zn and In–Ga–Zn oxides read 0.45 to 0.75, and no oxide of Hf or Zr could be checked. Other temperatures are nearly unchecked, and the cold values can be much lower still, as Si₃N₄'s was at 100 K.", "numerical_tests": "In tests on three to fourteen oxide cells each, other k-points, a higher cutoff or HSE06 moved the value at 300 K by under 2%. Twice the atoms moved Al₂O₃'s by 2%, and SiO₂'s by −1 ± 8%. VASP's force constants, with our own sum, agreed within 3% in two cells.", "cautions": ["Some of these results are doubtful; see the notes after them."], "at_300_k_w_per_m_k": 0.705, "its_standard_error_over_the_cells": 0.02, "by_cell_at_300_k_w_per_m_k": {"1": 0.652, "2": 0.704, "3": 0.69, "4": 0.775, "5": 0.721, "6": 0.688}, "thermal_diffusivity_at_300_k_mm2_per_s": 0.422, "by_temperature_w_per_m_k": {"100 K": 0.38, "150 K": 0.504, "200 K": 0.591, "250 K": 0.655, "300 K": 0.705, "400 K": 0.776, "500 K": 0.824, "600 K": 0.856}, "notes_on_the_results": {"cautions": ["In cell 5, some interpolated modes away from Γ are imaginary, and are left out."]}}, "minimum_thermal_conductivity": {"method": "Cahill and Pohl's formula, for comparison, with the speeds of sound from Voigt's averages of VASP's r²SCAN+rVV10 elastic constants. For those a learned potential proposed how the ions follow a strain.", "known_error": "For about 75 oxides and nitrides, the value at 300 K was a median 1.0 times the measured one, and 0.7 to 1.6 for eight in ten. Such cells' Young's moduli average about a fifth under the measured ones, so the speeds are probably a tenth low.", "longitudinal_and_transverse_speeds_km_per_s": [4.88, 2.83], "at_300_k_w_per_m_k": 0.89, "at_high_temperature_w_per_m_k": 0.99}, "thermodynamics": {"method": "Our harmonic sums over the same r²SCAN+rVV10 modes of our DFT code, at constant volume.", "known_error": "They weren't checked against measurements. They leave out anharmonicity, expansion, the glass transition and the configurational entropy.", "heat_capacity_j_per_g_k": {"100 K": 0.271, "150 K": 0.408, "200 K": 0.525, "250 K": 0.624, "300 K": 0.709, "400 K": 0.842, "500 K": 0.936, "600 K": 1.0}, "vibrational_entropy_at_300_k_j_per_k_and_mole_of_atoms": 14.7, "zero_point_energy_mev_per_atom": 108.0}, "vibrations": {"method": "Our sums over the same harmonic r²SCAN+rVV10 modes and Allen–Feldman diffusivities of our DFT code, with the cells pooled. A participation ratio is 1 where all atoms share a mode's energy equally.", "known_error": "They weren't checked against measurements. In four cells of various glasses, VASP's wavenumbers agreed within about 5 cm⁻¹ (root mean square). So small a cell describes the lowest band poorly, and overstates a localised mode's participation ratio.", "columns": ["per cent of the modes", "their mean diffusivity in mm²/s", "per cent of the conductivity at 300 K", "their mean participation ratio at Γ", "per cent of the infrared intensity at Γ, by the Born charges of every cell"], "by_wavenumber_per_cm": {"0 to 100": [8.0, 0.765, 24.7, 0.44, 0.1], "100 to 200": [11.5, 0.597, 26.7, 0.43, 0.3], "200 to 300": [10.7, 0.452, 17.5, 0.42, 1.0], "300 to 400": [11.4, 0.345, 12.8, 0.43, 3.1], "400 to 500": [10.1, 0.275, 7.8, 0.42, 6.5], "500 to 600": [6.2, 0.203, 3.0, 0.34, 3.9], "600 to 700": [7.0, 0.192, 2.5, 0.25, 3.4], "700 to 800": [5.4, 0.237, 2.0, 0.28, 2.7], "800 to 900": [4.8, 0.112, 0.7, 0.16, 5.0], "900 to 1000": [5.6, 0.124, 0.6, 0.15, 16.2], "1000 to 1100": [5.8, 0.183, 0.7, 0.15, 20.9], "1100 to 1200": [5.8, 0.206, 0.6, 0.15, 11.0], "1200 to 1300": [1.9, 0.101, 0.1, 0.08, 4.4], "1300 to 1400": [3.7, 0.231, 0.2, 0.1, 13.9], "1400 to 1500": [2.2, 0.29, 0.1, 0.09, 7.0], "1500 to 1600": [0.1, 0.036, 0.0, 0.05, 0.2], "1600 to 1700": [0.1, 0.098, 0.0, 0.02, 0.3]}}, "dielectric_response": {"method": "Perturbation theory in r²SCAN+rVV10 by our DFT code, on a shifted 2×2×2 mesh, with the ions' part from the harmonic modes at Γ. One soft mode can dominate that part in a cell, so these are medians over every cell.", "known_error": "These weren't themselves checked against measurements. In 356 oxide cells both constants were a median 2% above those of a method in VASP, whose static constant erred by about 25% against measured oxides. That one was 1.6 to 1.8 times too high for five of nine films with much La or Zr, and only 0.4 to 0.6 of the four highest measured constants, those of Nb₂O₅, SrTa₂O₆, LaLuO₃ and a bismuth borate.", "electronic_dielectric_constant": 2.28, "static_dielectric_constant": 4.28, "mean_born_charges_e": {"B": 2.28, "O": -1.66, "Si": 3.32, "Zr": 4.08}}, "run_times": ["r²SCAN+rVV10 relaxation, perturbation theory with a field and Allen–Feldman sums in our DFT code, 6 runs (97 to 102 atoms): 401 to 563 s each on 16 vCPUs (AMD EPYC, Intel Xeon)."]}